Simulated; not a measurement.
{"formula": "La2Pd5Zn12", "space_group": "R-3m", "property": "Bader charges", "method": {"name": "r²SCAN, with Bader's analysis of the density", "program": "our DFT code", "known_error": "In our tests on over 100 crystals, our DFT code's and VASP's mean charges of an element differed by 0.01 e in the median, and by about 0.3 e at most, in perchlorates, where our DFT code's match a calculation with all the electrons."}, "notes": ["Sites are numbered by element in the order of the structure's list, and are given only where an element's atoms differ by 0.05 e or more.", "A Bader charge is not an oxidation state: in a salt it's usually smaller, and in an alloy it also counts how the atoms share the space.", "Our own script averages the atoms' charges, and gives any maximum of the density on a bond between two like atoms of a non-metal or metalloid to those atoms.", "Electrons between the atoms, as in an electride, count as an atom's unless the density has a maximum there."], "values": {"mean_charges_e": {"La": 1.5, "Pd": -0.6, "Zn": 0.0}, "charges_of_unlike_sites_e": {"Pd1": -0.44, "Pd2": -0.7, "Zn1": 0.02, "Zn2": -0.03}, "mean_basin_volumes_Å3": {"La": 22.4, "Pd": 17.6, "Zn": 15.4}}, "structure": {"cell": {"a": 9.19, "c": 13.017}, "sites": [["La", "6c", 0, 0, 0.3342], ["Pd", "6c", 0, 0, 0.1057], ["Pd", "9d", 0.5, 0, 0.5], ["Zn", "18f", 0.2829, 0, 0], ["Zn", "18h", 0.1655, 0.8345, 0.1782]], "relaxed_in": "r²SCAN", "starting_structure": "a calculated one from the Alexandria database"}, "ground_state": {"method": "r²SCAN", "program": "our DFT code", "energy_above_hull_meV_per_atom": 60, "magnetic_order": "none"}, "run_times": {"this_property": ["Our DFT code, r²SCAN single point with Bader charges (19 atoms, 400 k-points): 38 s on 16 vCPUs (Intel Xeon)."]}}